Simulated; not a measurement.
{"material": "perovskite CaZrO₃, stress-free", "wanted": "its permittivity, soft modes and gap, as a capacitor's dielectric", "series": ["perovskite AZrO₃, stress-free: A changes", "perovskite CaMO₃, stress-free: M changes"], "method": "Plane-wave PAW DFT in VASP 6.6.1 (a patched build, r10 and r13), at 0 K and without spin, in a neutral periodic cell, Ca₄Zr₄O₁₂. It has a cutoff of 600 eV, mostly the GW potentials, a correction for Pulay stress, and 16 k-points, moved a quarter of a step off Γ. The learned potential PET-MAD searched for distortions from 34 shaken starts, and PBEsol relaxed its lowest minimum. Each functional relaxed the atoms and the lattice itself, and went on downhill wherever a vibration at Γ was unstable, alone or with a strain, whose stiffness was taken from the learned potential. So only distortions with this cell's period were tried. Force constants are by central differences: along all 57 directions in PBEsol, and along the soft and polar ones (10 in r²SCAN+rVV10 and 10 in the LDA) in the others, with PBEsol's between the rest. Optical permittivities and Born charges are by perturbation theory, which VASP doesn't have for meta-GGAs. So each permittivity that is labelled r²SCAN+rVV10 has that functional's structure and forces, but PBEsol's optical part and Born charges on that structure. For fields of 1 MV/cm, the atoms are relaxed at fixed strain under the field's forces on their zero-field Born charges, with the symmetry that the field leaves. Gaps are on a finer mesh through Γ. A hybrid's is for the r²SCAN+rVV10 structure, as PBEsol's gap there plus the hybrid's change from it on a coarse mesh. The dielectric-dependent hybrid is PBE0 with its share of exact exchange set to 1 over PBEsol's mean optical permittivity there. In the LDA the force constants and the relaxations in a field have a real-space grid twice as fine as the structure's, since the force on Zr is sensitive to it.", "definitions": "Permittivities are relative and at fixed strain, for one domain with classical ions at 0 K, and have no part from moving walls, hopping defects or carriers. a, b and c are the conventional axes of the ideal perovskite structure, as this cell deforms them. Where it shears them, values along a, b and c are along the three perpendicular directions that lie nearest to them. A mean is a third of the trace. A numerical range is for every force constant being 0.1 eV/Å² stiffer or softer, and a permittivity is given as over a value where a direction that carries a dipole is too flat to resolve. The permittivity between two fields is the change in electric displacement over the change in field, each applied to the relaxed cell. An axis's soft mode is the lowest transverse vibration that gives at least a tenth of the ions' permittivity along it, or else the one that gives most. Where several give about a tenth, a slight change in the forces can change which that is. A negative frequency is an imaginary one. A polar distortion is one that allows a polarisation which the ions on their ideal sites wouldn't, and may be only a dopant's off-centring. Shifts are from the nearest ideal sites, less the anions' mean shift. Their polarisation has no part from the electrons, and includes that of the atoms that move around a dopant or vacancy, which isn't ferroelectricity. Space groups hold within 0.012 Å, and coordinations are Hoppe's effective ones. A cell's framework is the bonds of the cations on Zr's sites, up to 1.3 times each one's mean length. The cell counts as its phase while it keeps most of the ideal framework's bonds, gains few others, and keeps roughly its shape, so it may be tilted, distorted, or rebuilt around a dopant.", "known_errors": ["Against measurements, where the first method is judged by marks that were set beforehand. In these checks alone, a cell with any polar distortion counts as having a 1/ε of 0, since none of the measured crystals is ferroelectric.", "1/ε of zirconates, hafnates, scandates and like perovskites at room temperature, in r²SCAN+rVV10, PBEsol and the LDA: 22 values are off by a mean 10%, 13% and 11%, or with signs −2.5%, −8% and −2.3% (mark 20%). That passes.", "1/ε between undoped oxides or their axes, in r²SCAN+rVV10, PBEsol and the LDA: 20 changes are off by 23%, 24% and 26% of their mean size (mark 50%); the sign is right in 20, 20 and 20 of 20 (mark 80%). That passes. Scored again afterwards, with each polar cell's own permittivity: 20 changes are off by 24%, 26% and 26% of their mean size; the sign is right in 20, 19 and 20 of 20.", "The permittivity in a field has no check against measurements for such oxides.", "Undoped oxides' soft modes at room temperature, in r²SCAN+rVV10, PBEsol and the LDA: 11 values are off by a mean 17%, 27% and 15%, or with signs −14%, −27% and −9% (mark 15%). That misses.", "Undoped oxides' lattice constants at room temperature, in r²SCAN+rVV10, PBEsol and the LDA: 12 values are off by a mean 0.2%, 0.3% and 1.2%, or with signs −0.2%, −0.3% and −1.2% (mark 0.5%). That passes.", "Undoped oxides' optical permittivity, which for the first method is PBEsol's on its structure, in r²SCAN+rVV10, PBEsol and the LDA: 7 values are off by a mean 15%, 16% and 15%, or with signs 15%, 16% and 15% (mark 10%). That misses.", "Undoped oxides' gaps, mostly optical ones, in HSE06, the dielectric-dependent hybrid, r²SCAN+rVV10, PBEsol and the LDA: 18 values are off by a mean 8%, 6%, 29%, 42% and 40%, or with signs −2.6%, 3.0%, −29%, −42% and −40% (mark 10%); 11 changes are off by 38%, 20%, 38%, 48% and 43% of their mean size (mark 50%); the sign is right in 10, 11, 10, 9 and 10 of 11 (mark 80%). That passes.", "A ferroelectric cell's permittivity is that of one frozen domain. So a dopant or strain that makes it more polar can lower it here, and yet raise it at room temperature, by bringing the Curie point nearer. No such permittivity has a check against measurements.", "A finer k-mesh moved a soft mode's force constant by up to 0.1 eV/Å² in rutile, anatase and SrTiO₃, which is about 3% of a permittivity of 100, and 30% of one of 1,000. Equivalent axes can differ by as much. Four cases were repeated whole on finer meshes, which moved their gaps by under 1%.", "In the first 63 repeats in Quantum ESPRESSO, with other potentials, PBEsol's 1/ε differed by a median 3%. Soft crystals differed more: KTaO₃'s permittivity was about 330 here and 2,500 there, and BaO's 109 and 75.", "The learned potential slightly favours polar forms. Of the first 135 cells that were searched again from another seed, two ended lower, by 1 and 4 meV per formula unit. "], "static_permittivity_along_a_b_c": {"r²SCAN+rVV10": [29.1, 29.1, 49.5], "PBEsol": [31.6, 31.6, 56.7], "LDA": [28.1, 28.1, 50.9]}, "mean_static_permittivity": {"r²SCAN+rVV10": 35.9, "PBEsol": 40.0, "LDA": 35.7}, "principal_static_permittivities": {"r²SCAN+rVV10": [28.7, 29.4, 49.5], "PBEsol": [30.8, 32.5, 56.7], "LDA": [27.8, 28.4, 50.9]}, "optical_permittivity_along_a_b_c": {"PBEsol on the r²SCAN+rVV10 structure": [4.71, 4.71, 4.63], "PBEsol": [4.71, 4.71, 4.63], "LDA": [4.72, 4.72, 4.63]}, "along c (the most polarisable axis in PBEsol)": {"static_permittivity's_numerical_range": {"r²SCAN+rVV10": [46.0, 54.1], "PBEsol": [51.8, 63.5], "LDA": [46.7, 56.4]}, "permittivity_between_fields_of_±1_MV_per_cm": {"r²SCAN+rVV10": 49.1, "PBEsol": 56.1, "LDA": 50.4}, "polarisation_gained_in_each_field_uC_per_cm2": {"r²SCAN+rVV10": [4.26, 4.26], "PBEsol": [4.88, 4.88], "LDA": [4.38, 4.38]}, "energy_stored_in_each_field_J_per_cm3": {"r²SCAN+rVV10": [2.11, 2.11], "PBEsol": [2.41, 2.41], "LDA": [2.17, 2.17]}}, "soft_mode_along_a_b_c_per_cm": {"r²SCAN+rVV10": [184, 184, 95], "PBEsol": [174, 174, 87], "LDA": [180, 180, 91]}, "its_share_of_the_ions'_permittivity": {"r²SCAN+rVV10": [0.16, 0.16, 0.57], "PBEsol": [0.17, 0.17, 0.61], "LDA": [0.17, 0.17, 0.61]}, "the_cell's_lowest_and_highest_optical_vibration_per_cm": {"PBEsol": [87, 759]}, "gap_eV": {"r²SCAN+rVV10": 4.58, "PBEsol": 4.01, "LDA": 4.04, "HSE06": 5.68, "dielectric-dependent hybrid": 6.08}, "dielectric-dependent_hybrid's_share_of_exact_exchange": 0.213, "space_group": {"r²SCAN+rVV10": "Pnma", "PBEsol": "Pnma", "LDA": "Pnma"}, "a_b_c_A": {"r²SCAN+rVV10": [4.003, 4.003, 3.995], "PBEsol": [3.994, 3.994, 3.987], "LDA": [3.959, 3.959, 3.948]}, "angles_deg": {"r²SCAN+rVV10": [90.0, 90.0, 92.0], "PBEsol": [90.0, 90.0, 92.0], "LDA": [90.0, 90.0, 92.1]}, "volume_per_formula_unit_A3": {"r²SCAN+rVV10": 63.97, "PBEsol": 63.56, "LDA": 61.83}, "mean_polar_shift_of_Zr_along_a_b_c_A": {"r²SCAN+rVV10": [0.0, 0.0, 0.0], "PBEsol": [0.0, 0.0, 0.0], "LDA": [0.0, 0.0, 0.0]}, "mean_angle_at_the_anions_that_join_octahedra_deg": {"r²SCAN+rVV10": 144.9, "PBEsol": 144.8, "LDA": 144.0}, "what_explains_them_in_r²SCAN+rVV10": {"by_element": {"Ca": {"mean_bond_A": 2.438, "shortest_bond_A": 2.316, "coordination": 6.3, "largest_shift_A": 0.31, "mean_PBEsol_born_charge_along_a_b_c_e": [2.45, 2.45, 2.35]}, "Zr": {"mean_bond_A": 2.098, "shortest_bond_A": 2.093, "coordination": 6.0, "largest_shift_A": 0.0, "mean_PBEsol_born_charge_along_a_b_c_e": [5.85, 5.85, 5.74]}, "O": {"largest_shift_A": 0.65, "mean_PBEsol_born_charge_along_a_b_c_e": [-2.77, -2.77, -2.7]}}, "framework's_bonds": {"ideal": 24, "lost": 0, "new": 0}, "valence_edge": {"over_the_mean_potential_at_the_oxygen_cores_eV": 121.42, "elements'_shares": {"O": 0.96}}, "conduction_edge": {"over_the_mean_potential_at_the_oxygen_cores_eV": 126.0, "elements'_shares": {"Zr": 0.86, "O": 0.08, "Ca": 0.06}}}, "second_code": {"method": "PBEsol in Quantum ESPRESSO 7.5, with PseudoDojo's norm-conserving potentials at 100 Ry, on VASP's PBEsol structure and k-points. It has its own optical permittivity, Born charges and forces, with the ions free only along VASP's responses to fields. A negative inverse means that this structure is unstable there.", "1000_over_each_principal_static_permittivity": {"VASP": [17.6, 30.8, 32.5], "Quantum ESPRESSO": [17.1, 30.9, 31.9]}, "mean_optical_permittivity": {"VASP": 4.68, "Quantum ESPRESSO": 4.66}, "its_pressure_less_VASP's_GPa": -0.3}, "wholly_in_r²SCAN+rVV10": {"method": "The same structure and force constants, with r²SCAN+rVV10's own optical permittivity and Born charges, from finite fields on a k-mesh of their own. In tests in PBEsol, such meshes made the optical permittivity 2 to 3% too low.", "static_permittivity_along_a_b_c": [28.0, 28.0, 48.9], "optical_permittivity_along_a_b_c": [4.3, 4.3, 4.21]}, "r²SCAN+rVV10_structure": {"cell_A": [[3.933, 3.933, 0.0], [4.072, -4.072, 0.0], [0.0, 0.0, -7.99]], "fractional_positions": {"Ca": "0.9863 0.9477 0.5000; 0.0137 0.0523 0.0000; 0.5137 0.4477 0.5000; 0.4863 0.5523 0.0000", "Zr": "0.0000 0.5000 0.7500; 0.0000 0.5000 0.2500; 0.5000 0.0000 0.7500; 0.5000 0.0000 0.2500", "O": "0.1090 0.5423 0.5000; 0.8910 0.4577 0.0000; 0.3034 0.3006 0.8078; 0.3910 0.0423 0.5000; 0.3034 0.3006 0.1922; 0.6090 0.9577 0.0000; 0.1966 0.8006 0.8078; 0.1966 0.8006 0.1922; 0.8034 0.1994 0.6922; 0.6966 0.6994 0.6922; 0.8034 0.1994 0.3078; 0.6966 0.6994 0.3078"}}, "run_times": ["a search with the learned potential PET-MAD, 4 runs (10 to 20 atoms): 26 to 137 s each on 16 vCPUs (AMD EPYC, Intel Xeon).", "PBEsol permittivity and Born charges by perturbation theory in Quantum ESPRESSO (20 atoms): 1,654 s on 16 vCPUs (AMD EPYC).", "PBEsol forces on displaced atoms in Quantum ESPRESSO, 3 runs (20 atoms): 268 to 425 s each on 16 vCPUs (AMD EPYC).", "a relaxation with the learned potential PET-MAD (20 atoms): 24 s on 8 vCPUs (AMD EPYC)."]}